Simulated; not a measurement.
{"material": "amorphous Si₀.₈Hf₀.₂O₂ on 4H-SiC", "family": "amorphous insulators on GaN and silicon carbide", "design": {"channel": "4H-SiC", "host": "Si", "guest": "Hf", "share": 0.2, "nitrogen": 0}, "what": "one periodic stack of amorphous Si₀.₈Hf₀.₂O₂ and 4H-SiC(0001), with two interfaces", "formula": "Hf7C120H24O82Si148", "method": "Quenched from the melt with the learned potential PET-MAD, and partly relaxed in r²SCAN with the channel's inner planes held. The barriers use this stack's line-up, HSE06 edges for the channel, and dielectric-dependent PBE0 edges for the vibrating glass. The channel is two mirrored halves, whose backs are capped with hydrogen and face each other across a gap.", "check_against_measurements": {"summary": "Barriers for holes were compared with 18 photoemission values from three groups, mostly of simple oxides on GaN. A change of insulator within one group's values was 0.63 eV off, against 1.03 eV for predicting no change, but among the metal oxides alone it was hardly better than predicting no change. Barriers for electrons failed the same check (1.6 eV off, no better than no change), and oxynitrides, the interface's own dipole and the other properties are unchecked.", "properties": {"barrier for holes": {"bar": "missed, with an error in a change of 0.63 eV, where 0.5 was allowed and predicting no change gives 1.03", "least_change_taken_as_resolved": "0.65 eV"}}, "failed": {"barrier for electrons": "an error in a change of 1.63 eV, against a bar of 0.50 and 1.60 for predicting no change"}}, "known_limit": "Against 12 measured cases on GaN and SiC, ten of this method's conduction edges were within about 0.8 eV, as often high as low. MgO's was about 3 eV too low, and that of an oxide of Al and Ti 1.5 eV too high. So a change in the barrier for electrons between insulators was no better than predicting none.", "caveats": ["By our own rule, a cell is partly crystallised if its cations' strongest Bragg peak is over half a perfect crystal's. Glassy ones have 0.15 to 0.4 of it, and some lie between.", "The hybrid's gaps of these glasses can miss those of real films by about 2 eV either way. Silica's is 9.9 eV against a measured 8.9 (Afanas'ev and Stesmans, 2000), and MgO's barriers on GaN are 2.3 eV for holes and 0.1 for electrons, against a measured 1.2 and 2.8 (Supardan and colleagues, 2019)."], "against_photoemission": "This very pair wasn't compared. In the check's SiO₂ on 4H-SiC, the insulator's conduction edge over the channel's valence edge is 0.13 eV above one group's measured value, and the barrier for holes is 0.88 eV above one group's measured value. This design may miss by another amount.", "quench_ps": 13.8, "partly_crystallised": false, "strongest_bragg_peak_of_the_cations": 0.176, "barriers_ev": {"electrons": 2.757, "holes": 3.063}, "r2scan_gap_at_one_k_point_ev": 1.883, "largest_force_left_ev_angstrom": 0.109, "structure_from_learned_potential": {"lattice_angstrom": [[9.228, 5.328, 0.0], [-9.228, 5.328, 0.0], [0.0, 0.0, 45.938]], "sites_fractional": [["Si", 0.9911, 0.4941, 0.5976], ["Si", 0.1643, 0.8325, 0.5943], ["Si", 0.9938, 0.0045, 0.5975], ["Si", 0.1692, 0.3378, 0.5966], ["Si", 0.3317, 0.6655, 0.5939], ["Si", 0.324, 0.159, 0.5988], ["Si", 0.5008, 0.5036, 0.5968], ["Si", 0.6626, 0.8317, 0.5934], ["Si", 0.4952, 0.9972, 0.5954], ["Si", 0.6656, 0.335, 0.5984], ["Si", 0.8275, 0.6692, 0.5963], ["Si", 0.8309, 0.1649, 0.595], ["C", 0.1601, 0.6616, 0.5827], ["C", 0.3307, 0.9999, 0.582], ["C", 0.1636, 0.1674, 0.5838], ["C", 0.3346, 0.5009, 0.5824], ["C", 0.4972, 0.8335, 0.5812], ["C", 0.4952, 0.3306, 0.5858], ["C", 0.6638, 0.6655, 0.5808], ["C", 0.8299, 0.9993, 0.5816], ["C", 0.6633, 0.1672, 0.5839], ["C", 0.8297, 0.5015, 0.5835], ["C", 0.9975, 0.8366, 0.5844], ["C", 0.9992, 0.3335, 0.5831], ["Si", 0.1649, 0.6651, 0.5415], ["Si", 0.3331, 0.0005, 0.5414], ["Si", 0.1661, 0.1666, 0.5423], ["Si", 0.3339, 0.5, 0.5414], ["Si", 0.4996, 0.8335, 0.5408], ["Si", 0.4991, 0.3326, 0.5429], ["Si", 0.666, 0.6659, 0.5408], ["Si", 0.8333, 0.0, 0.5411], ["Si", 0.6658, 0.167, 0.542], ["Si", 0.8325, 0.5002, 0.5421], ["Si", 0.9994, 0.8343, 0.5421], ["Si", 0.0003, 0.3337, 0.5418], ["C", 0.1667, 0.5, 0.5282], ["C", 0.3333, 0.8333, 0.5282], ["C", 0.1667, 1.0, 0.5282], ["C", 0.3333, 0.3333, 0.5282], ["C", 0.5, 0.6667, 0.5282], ["C", 0.5, 0.1667, 0.5282], ["C", 0.6667, 0.5, 0.5282], ["C", 0.8333, 0.8333, 0.5282], ["C", 0.6667, 1.0, 0.5282], ["C", 0.8333, 0.3333, 0.5282], ["C", 0.0, 0.6667, 0.5282], ["C", 0.0, 0.1667, 0.5282], ["Si", 0.1667, 0.5, 0.4869], ["Si", 0.3333, 0.8333, 0.4869], ["Si", 0.1667, 1.0, 0.4869], ["Si", 0.3333, 0.3333, 0.4869], ["Si", 0.5, 0.6667, 0.4869], ["Si", 0.5, 0.1667, 0.4869], ["Si", 0.6667, 0.5, 0.4869], ["Si", 0.8333, 0.8333, 0.4869], ["Si", 0.6667, 1.0, 0.4869], ["Si", 0.8333, 0.3333, 0.4869], ["Si", 0.0, 0.6667, 0.4869], ["Si", 0.0, 0.1667, 0.4869], ["C", 0.1667, 0.6667, 0.4732], ["C", 0.3333, 0.0, 0.4732], ["C", 0.1667, 0.1667, 0.4732], ["C", 0.3333, 0.5, 0.4732], ["C", 0.5, 0.8333, 0.4732], ["C", 0.5, 0.3333, 0.4732], ["C", 0.6667, 0.6667, 0.4732], ["C", 0.8333, 0.0, 0.4732], ["C", 0.6667, 0.1667, 0.4732], ["C", 0.8333, 0.5, 0.4732], ["C", 0.0, 0.8333, 0.4732], ["C", 0.0, 0.3333, 0.4732], ["Si", 0.1667, 0.6667, 0.4321], ["Si", 0.3333, 0.0, 0.4321], ["Si", 0.1667, 0.1667, 0.4321], ["Si", 0.3333, 0.5, 0.4321], ["Si", 0.5, 0.8333, 0.4321], ["Si", 0.5, 0.3333, 0.4321], ["Si", 0.6667, 0.6667, 0.4321], ["Si", 0.8333, 0.0, 0.4321], ["Si", 0.6667, 0.1667, 0.4321], ["Si", 0.8333, 0.5, 0.4321], ["Si", 0.0, 0.8333, 0.4321], ["Si", 0.0, 0.3333, 0.4321], ["C", 1.0, 0.5, 0.4185], ["C", 0.1667, 0.8333, 0.4185], ["C", 0.0, 0.0, 0.4185], ["C", 0.1667, 0.3333, 0.4185], ["C", 0.3333, 0.6667, 0.4185], ["C", 0.3333, 0.1667, 0.4185], ["C", 0.5, 0.5, 0.4185], ["C", 0.6667, 0.8333, 0.4185], ["C", 0.5, 1.0, 0.4185], ["C", 0.6667, 0.3333, 0.4185], ["C", 0.8333, 0.6667, 0.4185], ["C", 0.8333, 0.1667, 0.4185], ["Si", 1.0, 0.5, 0.3773], ["Si", 0.1667, 0.8333, 0.3773], ["Si", 0.0, 0.0, 0.3773], ["Si", 0.1667, 0.3333, 0.3773], ["Si", 0.3333, 0.6667, 0.3773], ["Si", 0.3333, 0.1667, 0.3773], ["Si", 0.5, 0.5, 0.3773], ["Si", 0.6667, 0.8333, 0.3773], ["Si", 0.5, 1.0, 0.3773], ["Si", 0.6667, 0.3333, 0.3773], ["Si", 0.8333, 0.6667, 0.3773], ["Si", 0.8333, 0.1667, 0.3773], ["C", 0.1667, 0.6667, 0.3636], ["C", 0.3333, 0.0, 0.3636], ["C", 0.1667, 0.1667, 0.3636], ["C", 0.3333, 0.5, 0.3636], ["C", 0.5, 0.8333, 0.3636], ["C", 0.5, 0.3333, 0.3636], ["C", 0.6667, 0.6667, 0.3636], ["C", 0.8333, 0.0, 0.3636], ["C", 0.6667, 0.1667, 0.3636], ["C", 0.8333, 0.5, 0.3636], ["C", 0.0, 0.8333, 0.3636], ["C", 0.0, 0.3333, 0.3636], ["H", 0.1667, 0.6667, 0.3403], ["H", 0.3333, 0.0, 0.3403], ["H", 0.1667, 0.1667, 0.3403], ["H", 0.3333, 0.5, 0.3403], ["H", 0.5, 0.8333, 0.3403], ["H", 0.5, 0.3333, 0.3403], ["H", 0.6667, 0.6667, 0.3403], ["H", 0.8333, 0.0, 0.3403], ["H", 0.6667, 0.1667, 0.3403], ["H", 0.8333, 0.5, 0.3403], ["H", 0.0, 0.8333, 0.3403], ["H", 0.0, 0.3333, 0.3403], ["Si", 0.0003, 0.5005, 0.9991], ["Si", 0.1681, 0.8393, 0.0015], ["Si", 0.0041, 0.0044, 0.0005], ["Si", 0.1663, 0.3384, 0.9994], ["Si", 0.3276, 0.6738, 0.9997], ["Si", 0.3396, 0.174, 0.9989], ["Si", 0.5055, 0.5108, 0.9999], ["Si", 0.6705, 0.846, 0.9983], ["Si", 0.5033, 0.011, 0.999], ["Si", 0.6689, 0.34, 0.0002], ["Si", 0.8429, 0.6786, 0.9986], ["Si", 0.8369, 0.1736, 0.001], ["C", 0.1627, 0.669, 0.0142], ["C", 0.3363, 0.0063, 0.0137], ["C", 0.1715, 0.1734, 0.0123], ["C", 0.3344, 0.5069, 0.0122], ["C", 0.5001, 0.8397, 0.0119], ["C", 0.5025, 0.3414, 0.0137], ["C", 0.6733, 0.6777, 0.0121], ["C", 0.8368, 0.0061, 0.0134], ["C", 0.6696, 0.1727, 0.0141], ["C", 0.8361, 0.5069, 0.0121], ["C", 0.0028, 0.8394, 0.0153], ["C", 0.0026, 0.3383, 0.0149], ["Si", 0.1654, 0.6665, 0.055], ["Si", 0.3341, 0.0013, 0.0547], ["Si", 0.1678, 0.1679, 0.0543], ["Si", 0.3332, 0.501, 0.0542], ["Si", 0.5, 0.8346, 0.0541], ["Si", 0.5002, 0.3345, 0.0547], ["Si", 0.6684, 0.6691, 0.0541], ["Si", 0.8337, 0.0006, 0.0547], ["Si", 0.667, 0.1675, 0.0549], ["Si", 0.834, 0.5014, 0.0542], ["Si", 0.0001, 0.8339, 0.0554], ["Si", 0.0005, 0.3343, 0.0552], ["C", 0.1667, 0.5, 0.0684], ["C", 0.3333, 0.8333, 0.0684], ["C", 0.1667, 1.0, 0.0684], ["C", 0.3333, 0.3333, 0.0684], ["C", 0.5, 0.6667, 0.0684], ["C", 0.5, 0.1667, 0.0684], ["C", 0.6667, 0.5, 0.0684], ["C", 0.8333, 0.8333, 0.0684], ["C", 0.6667, 1.0, 0.0684], ["C", 0.8333, 0.3333, 0.0684], ["C", 0.0, 0.6667, 0.0684], ["C", 0.0, 0.1667, 0.0684], ["Si", 0.1667, 0.5, 0.1096], ["Si", 0.3333, 0.8333, 0.1096], ["Si", 0.1667, 1.0, 0.1096], ["Si", 0.3333, 0.3333, 0.1096], ["Si", 0.5, 0.6667, 0.1096], ["Si", 0.5, 0.1667, 0.1096], ["Si", 0.6667, 0.5, 0.1096], ["Si", 0.8333, 0.8333, 0.1096], ["Si", 0.6667, 1.0, 0.1096], ["Si", 0.8333, 0.3333, 0.1096], ["Si", 0.0, 0.6667, 0.1096], ["Si", 0.0, 0.1667, 0.1096], ["C", 0.1667, 0.6667, 0.1233], ["C", 0.3333, 0.0, 0.1233], ["C", 0.1667, 0.1667, 0.1233], ["C", 0.3333, 0.5, 0.1233], ["C", 0.5, 0.8333, 0.1233], ["C", 0.5, 0.3333, 0.1233], ["C", 0.6667, 0.6667, 0.1233], ["C", 0.8333, 0.0, 0.1233], ["C", 0.6667, 0.1667, 0.1233], ["C", 0.8333, 0.5, 0.1233], ["C", 0.0, 0.8333, 0.1233], ["C", 0.0, 0.3333, 0.1233], ["Si", 0.1667, 0.6667, 0.1644], ["Si", 0.3333, 0.0, 0.1644], ["Si", 0.1667, 0.1667, 0.1644], ["Si", 0.3333, 0.5, 0.1644], ["Si", 0.5, 0.8333, 0.1644], ["Si", 0.5, 0.3333, 0.1644], ["Si", 0.6667, 0.6667, 0.1644], ["Si", 0.8333, 0.0, 0.1644], ["Si", 0.6667, 0.1667, 0.1644], ["Si", 0.8333, 0.5, 0.1644], ["Si", 0.0, 0.8333, 0.1644], ["Si", 0.0, 0.3333, 0.1644], ["C", 1.0, 0.5, 0.178], ["C", 0.1667, 0.8333, 0.178], ["C", 0.0, 0.0, 0.178], ["C", 0.1667, 0.3333, 0.178], ["C", 0.3333, 0.6667, 0.178], ["C", 0.3333, 0.1667, 0.178], ["C", 0.5, 0.5, 0.178], ["C", 0.6667, 0.8333, 0.178], ["C", 0.5, 1.0, 0.178], ["C", 0.6667, 0.3333, 0.178], ["C", 0.8333, 0.6667, 0.178], ["C", 0.8333, 0.1667, 0.178], ["Si", 1.0, 0.5, 0.2192], ["Si", 0.1667, 0.8333, 0.2192], ["Si", 0.0, 0.0, 0.2192], ["Si", 0.1667, 0.3333, 0.2192], ["Si", 0.3333, 0.6667, 0.2192], ["Si", 0.3333, 0.1667, 0.2192], ["Si", 0.5, 0.5, 0.2192], ["Si", 0.6667, 0.8333, 0.2192], ["Si", 0.5, 1.0, 0.2192], ["Si", 0.6667, 0.3333, 0.2192], ["Si", 0.8333, 0.6667, 0.2192], ["Si", 0.8333, 0.1667, 0.2192], ["C", 0.1667, 0.6667, 0.233], ["C", 0.3333, 0.0, 0.233], ["C", 0.1667, 0.1667, 0.233], ["C", 0.3333, 0.5, 0.233], ["C", 0.5, 0.8333, 0.233], ["C", 0.5, 0.3333, 0.233], ["C", 0.6667, 0.6667, 0.233], ["C", 0.8333, 0.0, 0.233], ["C", 0.6667, 0.1667, 0.233], ["C", 0.8333, 0.5, 0.233], ["C", 0.0, 0.8333, 0.233], ["C", 0.0, 0.3333, 0.233], ["H", 0.1667, 0.6667, 0.2563], ["H", 0.3333, 0.0, 0.2563], ["H", 0.1667, 0.1667, 0.2563], ["H", 0.3333, 0.5, 0.2563], ["H", 0.5, 0.8333, 0.2563], ["H", 0.5, 0.3333, 0.2563], ["H", 0.6667, 0.6667, 0.2563], ["H", 0.8333, 0.0, 0.2563], ["H", 0.6667, 0.1667, 0.2563], ["H", 0.8333, 0.5, 0.2563], ["H", 0.0, 0.8333, 0.2563], ["H", 0.0, 0.3333, 0.2563], ["Si", 0.3266, 0.8166, 0.6423], ["O", 0.0178, 0.5513, 0.7216], ["O", 0.5016, 0.9026, 0.8211], ["O", 0.382, 0.1427, 0.6954], ["Si", 0.5328, 0.5894, 0.9325], ["O", 0.8332, 0.8997, 0.7216], ["O", 0.2913, 0.3609, 0.6864], ["Si", 0.1031, 0.5686, 0.8152], ["Si", 0.4939, 0.929, 0.7331], ["O", 0.0868, 0.9757, 0.7468], ["O", 0.0108, 0.9887, 0.9652], ["O", 0.0588, 0.9227, 0.6908], ["O", 0.1923, 0.3599, 0.6315], ["O", 0.2946, 0.8293, 0.6756], ["O", 0.6063, 0.9207, 0.9076], ["O", 0.3861, 0.7504, 0.8712], ["Si", 0.8252, 0.4051, 0.6562], ["O", 0.2502, 0.6872, 0.7976], ["O", 0.2028, 0.0067, 0.8454], ["O", 0.6731, 0.8763, 0.9632], ["O", 0.8069, 0.1525, 0.8712], ["O", 0.6593, 0.8179, 0.6288], ["O", 0.2971, 0.1258, 0.6337], ["O", 0.8909, 0.6993, 0.7253], ["O", 0.6993, 0.4231, 0.7955], ["O", 0.5109, 0.0428, 0.9637], ["Si", 0.2938, 0.0653, 0.8158], ["O", 0.9964, 0.4722, 0.9633], ["Si", 0.1604, 0.1362, 0.7622], ["O", 0.4709, 0.1848, 0.8228], ["O", 0.5805, 0.5898, 0.8648], ["O", 0.6644, 0.7133, 0.6793], ["O", 0.4841, 0.4508, 0.9122], ["Si", 0.8728, 0.5518, 0.7125], ["Si", 0.5968, 0.2493, 0.797], ["O", 0.796, 0.2765, 0.6801], ["Si", 0.9722, 0.8764, 0.7219], ["O", 0.4152, 0.3001, 0.8668], ["Si", 0.9192, 0.1527, 0.8949], ["O", 0.1581, 0.8444, 0.966], ["O", 0.333, 0.68, 0.6296], ["Hf", 0.0599, 0.9619, 0.8781], ["O", 0.8333, 0.1585, 0.6302], ["Hf", 0.2205, 0.6407, 0.711], ["O", 0.5055, 0.0338, 0.8701], ["O", 0.0651, 0.8882, 0.9172], ["O", 0.8796, 0.7908, 0.8693], ["Hf", 0.2436, 0.0025, 0.6701], ["O", 0.5145, 0.4589, 0.7207], ["O", 0.8527, 0.188, 0.9655], ["Hf", 0.7047, 0.0294, 0.8352], ["Hf", 0.4956, 0.2661, 0.7282], ["Si", 0.3865, 0.8549, 0.7962], ["O", 0.7044, 0.1854, 0.8014], ["Si", 0.4401, 0.4532, 0.8785], ["O", 0.4253, 0.65, 0.9256], ["Si", 0.515, 0.188, 0.9497], ["O", 0.5173, 0.5271, 0.9648], ["O", 0.9634, 0.4697, 0.6332], ["O", 0.0453, 0.137, 0.8782], ["O", 0.7318, 0.3862, 0.7229], ["O", 0.5837, 0.103, 0.7197], ["Hf", 0.5613, 0.2437, 0.8727], ["O", 0.6847, 0.3438, 0.6342], ["Si", 0.2483, 0.5882, 0.8755], ["Si", 0.7071, 0.8611, 0.6982], ["O", 0.6993, 0.8527, 0.8463], ["O", 0.042, 0.4195, 0.7974], ["Si", 0.7075, 0.8869, 0.9282], ["O", 0.7576, 0.6517, 0.8232], ["O", 0.6882, 0.7265, 0.9228], ["O", 0.1844, 0.8293, 0.6301], ["O", 0.5228, 0.5342, 0.6324], ["O", 0.2979, 0.9426, 0.796], ["Si", 0.3449, 0.4122, 0.7198], ["O", 0.877, 0.7069, 0.9631], ["O", 0.2928, 0.2574, 0.7397], ["O", 0.5664, 0.8514, 0.7137], ["O", 0.6546, 0.3282, 0.9648], ["O", 0.1759, 0.5193, 0.6751], ["O", 0.8634, 0.0124, 0.9172], ["O", 0.5397, 0.2102, 0.9154], ["O", 0.4687, 0.9667, 0.631], ["Si", 0.7937, 0.5218, 0.8235], ["O", 0.866, 0.0776, 0.8088], ["Si", 0.0249, 0.8546, 0.9508], ["O", 0.0553, 0.1982, 0.7619], ["Si", 0.7275, 0.7226, 0.8517], ["O", 0.2984, 0.5268, 0.73], ["O", 0.1432, 0.3361, 0.9637], ["Si", 0.994, 0.3258, 0.9504], ["O", 0.2928, 0.6824, 0.9655], ["O", 0.9752, 0.0175, 0.6331], ["O", 0.4993, 0.907, 0.7674], ["O", 0.9669, 0.5986, 0.8168], ["O", 0.7721, 0.9912, 0.6748], ["Hf", 0.9098, 0.2305, 0.7813], ["Si", 0.7532, 0.2395, 0.7146], ["O", 0.3226, 0.8419, 0.7274], ["Si", 0.4619, 0.8959, 0.8913], ["O", 0.2989, 0.4683, 0.8736], ["Si", 0.3021, 0.6942, 0.9309], ["O", 0.8497, 0.5393, 0.6772], ["O", 0.138, 0.5551, 0.849], ["O", 0.1776, 0.5861, 0.9076], ["O", 0.7294, 0.4082, 0.8513], ["O", 0.8049, 0.6782, 0.6317], ["O", 0.0232, 0.2209, 0.673], ["O", 0.9784, 0.2956, 0.916], ["O", 0.3669, 0.1804, 0.9633], ["Si", 0.1719, 0.3717, 0.6664], ["O", 0.8495, 0.2243, 0.7381], ["Si", 0.9017, 0.0935, 0.6534], ["Si", 0.6629, 0.6825, 0.645], ["O", 0.2305, 0.1394, 0.7934], ["O", 0.5052, 0.2023, 0.7671], ["O", 0.3479, 0.8554, 0.9183]]}, "structure_after_r2scan": {"lattice_angstrom": [[9.228, 5.328, 0.0], [-9.228, 5.328, 0.0], [0.0, 0.0, 45.938]], "sites_fractional": [["Si", 0.9912, 0.4904, 0.5978], ["Si", 0.1647, 0.8294, 0.5948], ["Si", 0.9938, 0.0004, 0.5975], ["Si", 0.1689, 0.3329, 0.5967], ["Si", 0.3312, 0.6617, 0.5941], ["Si", 0.3237, 0.1559, 0.5991], ["Si", 0.5001, 0.4995, 0.597], ["Si", 0.6623, 0.8279, 0.594], ["Si", 0.4945, 0.9932, 0.5959], ["Si", 0.6656, 0.3311, 0.5987], ["Si", 0.8278, 0.6651, 0.5964], ["Si", 0.8307, 0.1607, 0.5956], ["C", 0.1599, 0.6588, 0.583], ["C", 0.3307, 0.997, 0.5823], ["C", 0.1632, 0.1637, 0.5837], ["C", 0.3337, 0.4974, 0.5825], ["C", 0.4973, 0.8303, 0.5815], ["C", 0.4954, 0.3274, 0.586], ["C", 0.6638, 0.6625, 0.581], ["C", 0.8292, 0.9957, 0.5818], ["C", 0.6632, 0.1636, 0.5843], ["C", 0.8298, 0.498, 0.5837], ["C", 0.9977, 0.8331, 0.5845], ["C", 0.9989, 0.3298, 0.5834], ["Si", 0.1646, 0.6645, 0.5417], ["Si", 0.3331, 0.0001, 0.5416], ["Si", 0.166, 0.1659, 0.5423], ["Si", 0.3338, 0.4995, 0.5415], ["Si", 0.4998, 0.8331, 0.541], ["Si", 0.4991, 0.332, 0.5429], ["Si", 0.666, 0.6655, 0.541], ["Si", 0.8331, 0.9994, 0.5413], ["Si", 0.6656, 0.1661, 0.5422], ["Si", 0.8325, 0.4996, 0.5422], ["Si", 0.9996, 0.8337, 0.5421], ["Si", 0.0002, 0.333, 0.542], ["C", 0.1667, 0.5, 0.5282], ["C", 0.3333, 0.8333, 0.5282], ["C", 0.1667, 1.0, 0.5282], ["C", 0.3333, 0.3333, 0.5282], ["C", 0.5, 0.6667, 0.5282], ["C", 0.5, 0.1667, 0.5282], ["C", 0.6667, 0.5, 0.5282], ["C", 0.8333, 0.8333, 0.5282], ["C", 0.6667, 1.0, 0.5282], ["C", 0.8333, 0.3333, 0.5282], ["C", 0.0, 0.6667, 0.5282], ["C", 0.0, 0.1667, 0.5282], ["Si", 0.1667, 0.5, 0.4869], ["Si", 0.3333, 0.8333, 0.4869], ["Si", 0.1667, 1.0, 0.4869], ["Si", 0.3333, 0.3333, 0.4869], ["Si", 0.5, 0.6667, 0.4869], ["Si", 0.5, 0.1667, 0.4869], ["Si", 0.6667, 0.5, 0.4869], ["Si", 0.8333, 0.8333, 0.4869], ["Si", 0.6667, 1.0, 0.4869], ["Si", 0.8333, 0.3333, 0.4869], ["Si", 0.0, 0.6667, 0.4869], ["Si", 0.0, 0.1667, 0.4869], ["C", 0.1667, 0.6667, 0.4732], ["C", 0.3333, 0.0, 0.4732], ["C", 0.1667, 0.1667, 0.4732], ["C", 0.3333, 0.5, 0.4732], ["C", 0.5, 0.8333, 0.4732], ["C", 0.5, 0.3333, 0.4732], ["C", 0.6667, 0.6667, 0.4732], ["C", 0.8333, 0.0, 0.4732], ["C", 0.6667, 0.1667, 0.4732], ["C", 0.8333, 0.5, 0.4732], ["C", 0.0, 0.8333, 0.4732], ["C", 0.0, 0.3333, 0.4732], ["Si", 0.1667, 0.6667, 0.4321], ["Si", 0.3333, 0.0, 0.4321], ["Si", 0.1667, 0.1667, 0.4321], ["Si", 0.3333, 0.5, 0.4321], ["Si", 0.5, 0.8333, 0.4321], ["Si", 0.5, 0.3333, 0.4321], ["Si", 0.6667, 0.6667, 0.4321], ["Si", 0.8333, 0.0, 0.4321], ["Si", 0.6667, 0.1667, 0.4321], ["Si", 0.8333, 0.5, 0.4321], ["Si", 0.0, 0.8333, 0.4321], ["Si", 0.0, 0.3333, 0.4321], ["C", 1.0, 0.5, 0.4185], ["C", 0.1667, 0.8333, 0.4185], ["C", 0.0, 0.0, 0.4185], ["C", 0.1667, 0.3333, 0.4185], ["C", 0.3333, 0.6667, 0.4185], ["C", 0.3333, 0.1667, 0.4185], ["C", 0.5, 0.5, 0.4185], ["C", 0.6667, 0.8333, 0.4185], ["C", 0.5, 1.0, 0.4185], ["C", 0.6667, 0.3333, 0.4185], ["C", 0.8333, 0.6667, 0.4185], ["C", 0.8333, 0.1667, 0.4185], ["Si", 1.0, 0.5, 0.3773], ["Si", 0.1667, 0.8333, 0.3773], ["Si", 0.0, 0.0, 0.3773], ["Si", 0.1667, 0.3333, 0.3773], ["Si", 0.3333, 0.6667, 0.3773], ["Si", 0.3333, 0.1667, 0.3773], ["Si", 0.5, 0.5, 0.3773], ["Si", 0.6667, 0.8333, 0.3773], ["Si", 0.5, 1.0, 0.3773], ["Si", 0.6667, 0.3333, 0.3773], ["Si", 0.8333, 0.6667, 0.3773], ["Si", 0.8333, 0.1667, 0.3773], ["C", 0.1667, 0.6667, 0.3636], ["C", 0.3333, 0.0, 0.3636], ["C", 0.1667, 0.1667, 0.3636], ["C", 0.3333, 0.5, 0.3636], ["C", 0.5, 0.8333, 0.3636], ["C", 0.5, 0.3333, 0.3636], ["C", 0.6667, 0.6667, 0.3636], ["C", 0.8333, 0.0, 0.3636], ["C", 0.6667, 0.1667, 0.3636], ["C", 0.8333, 0.5, 0.3636], ["C", 0.0, 0.8333, 0.3636], ["C", 0.0, 0.3333, 0.3636], ["H", 0.1667, 0.6667, 0.3403], ["H", 0.3333, 0.0, 0.3403], ["H", 0.1667, 0.1667, 0.3403], ["H", 0.3333, 0.5, 0.3403], ["H", 0.5, 0.8333, 0.3403], ["H", 0.5, 0.3333, 0.3403], ["H", 0.6667, 0.6667, 0.3403], ["H", 0.8333, 0.0, 0.3403], ["H", 0.6667, 0.1667, 0.3403], ["H", 0.8333, 0.5, 0.3403], ["H", 0.0, 0.8333, 0.3403], ["H", 0.0, 0.3333, 0.3403], ["Si", 0.0, 0.4966, 0.999], ["Si", 0.1687, 0.8362, 0.0018], ["Si", 0.0042, 0.0011, 0.0007], ["Si", 0.1661, 0.3347, 0.9996], ["Si", 0.3279, 0.6693, 0.9998], ["Si", 0.3401, 0.1706, 0.999], ["Si", 0.5058, 0.5063, 0.0005], ["Si", 0.6701, 0.8411, 0.9987], ["Si", 0.5032, 0.0068, 0.9995], ["Si", 0.6686, 0.3363, 0.0005], ["Si", 0.8426, 0.675, 0.9991], ["Si", 0.8362, 0.1697, 0.0013], ["C", 0.1633, 0.666, 0.0141], ["C", 0.3364, 0.0032, 0.0139], ["C", 0.1717, 0.1704, 0.0123], ["C", 0.3348, 0.5035, 0.0123], ["C", 0.5, 0.836, 0.012], ["C", 0.5025, 0.3381, 0.014], ["C", 0.673, 0.6742, 0.0125], ["C", 0.8366, 0.0027, 0.0135], ["C", 0.6697, 0.1697, 0.0143], ["C", 0.8361, 0.5036, 0.0121], ["C", 0.0032, 0.8366, 0.0155], ["C", 0.0024, 0.3352, 0.015], ["Si", 0.1652, 0.6658, 0.0548], ["Si", 0.3339, 0.0007, 0.0547], ["Si", 0.1679, 0.1673, 0.0542], ["Si", 0.3331, 0.5003, 0.0542], ["Si", 0.4998, 0.8338, 0.0541], ["Si", 0.5001, 0.3338, 0.0547], ["Si", 0.6685, 0.6685, 0.0542], ["Si", 0.8338, 1.0, 0.0546], ["Si", 0.667, 0.167, 0.0549], ["Si", 0.834, 0.5007, 0.0542], ["Si", 0.0001, 0.8335, 0.0554], ["Si", 0.0004, 0.3338, 0.0552], ["C", 0.1667, 0.5, 0.0684], ["C", 0.3333, 0.8333, 0.0684], ["C", 0.1667, 1.0, 0.0684], ["C", 0.3333, 0.3333, 0.0684], ["C", 0.5, 0.6667, 0.0684], ["C", 0.5, 0.1667, 0.0684], ["C", 0.6667, 0.5, 0.0684], ["C", 0.8333, 0.8333, 0.0684], ["C", 0.6667, 1.0, 0.0684], ["C", 0.8333, 0.3333, 0.0684], ["C", 0.0, 0.6667, 0.0684], ["C", 0.0, 0.1667, 0.0684], ["Si", 0.1667, 0.5, 0.1096], ["Si", 0.3333, 0.8333, 0.1096], ["Si", 0.1667, 1.0, 0.1096], ["Si", 0.3333, 0.3333, 0.1096], ["Si", 0.5, 0.6667, 0.1096], ["Si", 0.5, 0.1667, 0.1096], ["Si", 0.6667, 0.5, 0.1096], ["Si", 0.8333, 0.8333, 0.1096], ["Si", 0.6667, 1.0, 0.1096], ["Si", 0.8333, 0.3333, 0.1096], ["Si", 0.0, 0.6667, 0.1096], ["Si", 0.0, 0.1667, 0.1096], ["C", 0.1667, 0.6667, 0.1233], ["C", 0.3333, 0.0, 0.1233], ["C", 0.1667, 0.1667, 0.1233], ["C", 0.3333, 0.5, 0.1233], ["C", 0.5, 0.8333, 0.1233], ["C", 0.5, 0.3333, 0.1233], ["C", 0.6667, 0.6667, 0.1233], ["C", 0.8333, 0.0, 0.1233], ["C", 0.6667, 0.1667, 0.1233], ["C", 0.8333, 0.5, 0.1233], ["C", 0.0, 0.8333, 0.1233], ["C", 0.0, 0.3333, 0.1233], ["Si", 0.1667, 0.6667, 0.1644], ["Si", 0.3333, 0.0, 0.1644], ["Si", 0.1667, 0.1667, 0.1644], ["Si", 0.3333, 0.5, 0.1644], ["Si", 0.5, 0.8333, 0.1644], ["Si", 0.5, 0.3333, 0.1644], ["Si", 0.6667, 0.6667, 0.1644], ["Si", 0.8333, 0.0, 0.1644], ["Si", 0.6667, 0.1667, 0.1644], ["Si", 0.8333, 0.5, 0.1644], ["Si", 0.0, 0.8333, 0.1644], ["Si", 0.0, 0.3333, 0.1644], ["C", 1.0, 0.5, 0.178], ["C", 0.1667, 0.8333, 0.178], ["C", 0.0, 0.0, 0.178], ["C", 0.1667, 0.3333, 0.178], ["C", 0.3333, 0.6667, 0.178], ["C", 0.3333, 0.1667, 0.178], ["C", 0.5, 0.5, 0.178], ["C", 0.6667, 0.8333, 0.178], ["C", 0.5, 1.0, 0.178], ["C", 0.6667, 0.3333, 0.178], ["C", 0.8333, 0.6667, 0.178], ["C", 0.8333, 0.1667, 0.178], ["Si", 1.0, 0.5, 0.2192], ["Si", 0.1667, 0.8333, 0.2192], ["Si", 0.0, 0.0, 0.2192], ["Si", 0.1667, 0.3333, 0.2192], ["Si", 0.3333, 0.6667, 0.2192], ["Si", 0.3333, 0.1667, 0.2192], ["Si", 0.5, 0.5, 0.2192], ["Si", 0.6667, 0.8333, 0.2192], ["Si", 0.5, 1.0, 0.2192], ["Si", 0.6667, 0.3333, 0.2192], ["Si", 0.8333, 0.6667, 0.2192], ["Si", 0.8333, 0.1667, 0.2192], ["C", 0.1667, 0.6667, 0.233], ["C", 0.3333, 0.0, 0.233], ["C", 0.1667, 0.1667, 0.233], ["C", 0.3333, 0.5, 0.233], ["C", 0.5, 0.8333, 0.233], ["C", 0.5, 0.3333, 0.233], ["C", 0.6667, 0.6667, 0.233], ["C", 0.8333, 0.0, 0.233], ["C", 0.6667, 0.1667, 0.233], ["C", 0.8333, 0.5, 0.233], ["C", 0.0, 0.8333, 0.233], ["C", 0.0, 0.3333, 0.233], ["H", 0.1667, 0.6667, 0.2563], ["H", 0.3333, 0.0, 0.2563], ["H", 0.1667, 0.1667, 0.2563], ["H", 0.3333, 0.5, 0.2563], ["H", 0.5, 0.8333, 0.2563], ["H", 0.5, 0.3333, 0.2563], ["H", 0.6667, 0.6667, 0.2563], ["H", 0.8333, 0.0, 0.2563], ["H", 0.6667, 0.1667, 0.2563], ["H", 0.8333, 0.5, 0.2563], ["H", 0.0, 0.8333, 0.2563], ["H", 0.0, 0.3333, 0.2563], ["Si", 0.3271, 0.8089, 0.6429], ["O", 0.0231, 0.5339, 0.7212], ["O", 0.5077, 0.8779, 0.8215], ["O", 0.3852, 0.1212, 0.6956], ["Si", 0.536, 0.5746, 0.9329], ["O", 0.8374, 0.8824, 0.7222], ["O", 0.2913, 0.339, 0.6864], ["Si", 0.1092, 0.5456, 0.8151], ["Si", 0.4998, 0.912, 0.7335], ["O", 0.0918, 0.954, 0.7472], ["O", 0.0127, 0.9838, 0.9654], ["O", 0.0614, 0.9064, 0.6911], ["O", 0.1935, 0.3471, 0.6316], ["O", 0.2938, 0.8166, 0.6763], ["O", 0.6056, 0.9038, 0.9077], ["O", 0.3896, 0.7297, 0.8712], ["Si", 0.8255, 0.395, 0.6561], ["O", 0.2573, 0.664, 0.7978], ["O", 0.2112, 0.9911, 0.8457], ["O", 0.6721, 0.8644, 0.9634], ["O", 0.8052, 0.1328, 0.8713], ["O", 0.6591, 0.811, 0.6295], ["O", 0.2974, 0.1228, 0.6339], ["O", 0.8964, 0.682, 0.7266], ["O", 0.7065, 0.4019, 0.7955], ["O", 0.5108, 0.0358, 0.9642], ["Si", 0.3012, 0.0454, 0.816], ["O", 0.9944, 0.4645, 0.9632], ["Si", 0.1667, 0.1155, 0.7622], ["O", 0.4779, 0.1658, 0.8227], ["O", 0.5919, 0.5698, 0.866], ["O", 0.6681, 0.7008, 0.6794], ["O", 0.4873, 0.4338, 0.9133], ["Si", 0.8772, 0.5352, 0.713], ["Si", 0.603, 0.2284, 0.7967], ["O", 0.7978, 0.2656, 0.6799], ["Si", 0.9761, 0.8583, 0.7222], ["O", 0.4245, 0.2808, 0.8678], ["Si", 0.919, 0.1368, 0.8953], ["O", 0.1586, 0.8399, 0.9664], ["O", 0.3326, 0.6732, 0.6299], ["Hf", 0.0658, 0.9477, 0.8779], ["O", 0.8329, 0.1505, 0.6309], ["Hf", 0.2266, 0.6249, 0.7109], ["O", 0.5026, 0.0131, 0.8702], ["O", 0.0661, 0.8798, 0.9175], ["O", 0.8894, 0.7721, 0.8693], ["Hf", 0.2435, 0.9919, 0.6694], ["O", 0.5181, 0.4389, 0.7202], ["O", 0.8517, 0.1821, 0.9658], ["Hf", 0.7111, 0.0067, 0.835], ["Hf", 0.5003, 0.2468, 0.728], ["Si", 0.3929, 0.8322, 0.7965], ["O", 0.7093, 0.1629, 0.8013], ["Si", 0.4487, 0.4341, 0.8791], ["O", 0.4269, 0.6333, 0.9263], ["Si", 0.5165, 0.1809, 0.9499], ["O", 0.5209, 0.518, 0.9655], ["O", 0.9646, 0.4637, 0.6336], ["O", 0.0447, 0.1189, 0.8788], ["O", 0.7379, 0.3702, 0.7238], ["O", 0.5902, 0.0863, 0.72], ["Hf", 0.5712, 0.2248, 0.8728], ["O", 0.6847, 0.3368, 0.6346], ["Si", 0.2535, 0.5667, 0.8754], ["Si", 0.7132, 0.8475, 0.6985], ["O", 0.7076, 0.833, 0.8475], ["O", 0.0463, 0.3945, 0.7979], ["Si", 0.7069, 0.8721, 0.9287], ["O", 0.7644, 0.6304, 0.8234], ["O", 0.6905, 0.713, 0.9231], ["O", 0.1855, 0.8244, 0.6308], ["O", 0.5222, 0.5273, 0.6327], ["O", 0.3048, 0.9202, 0.7971], ["Si", 0.3489, 0.3928, 0.7195], ["O", 0.8778, 0.7026, 0.9637], ["O", 0.2986, 0.2382, 0.7398], ["O", 0.5713, 0.8338, 0.7142], ["O", 0.6542, 0.3218, 0.9651], ["O", 0.1852, 0.5069, 0.6751], ["O", 0.8625, 0.0, 0.9182], ["O", 0.5452, 0.1974, 0.9156], ["O", 0.4671, 0.9608, 0.6316], ["Si", 0.8014, 0.5009, 0.8234], ["O", 0.8725, 0.0549, 0.8087], ["Si", 0.0252, 0.849, 0.9512], ["O", 0.0613, 0.1771, 0.7621], ["Si", 0.7363, 0.7021, 0.852], ["O", 0.3027, 0.508, 0.7298], ["O", 0.1413, 0.3296, 0.964], ["Si", 0.9925, 0.3179, 0.9504], ["O", 0.2911, 0.6698, 0.9654], ["O", 0.9757, 0.0093, 0.6334], ["O", 0.5067, 0.8883, 0.7677], ["O", 0.9744, 0.5774, 0.8165], ["O", 0.7777, 0.9809, 0.6759], ["Hf", 0.9146, 0.2075, 0.7811], ["Si", 0.759, 0.2244, 0.7145], ["O", 0.3282, 0.8238, 0.7283], ["Si", 0.4614, 0.8756, 0.891], ["O", 0.3078, 0.4496, 0.8739], ["Si", 0.3026, 0.6758, 0.9308], ["O", 0.8498, 0.5264, 0.6779], ["O", 0.1428, 0.5315, 0.8489], ["O", 0.1809, 0.5647, 0.9074], ["O", 0.7398, 0.3897, 0.8513], ["O", 0.806, 0.6712, 0.6319], ["O", 0.0239, 0.2107, 0.6734], ["O", 0.9765, 0.2812, 0.916], ["O", 0.3692, 0.1753, 0.9634], ["Si", 0.1759, 0.3571, 0.6664], ["O", 0.8556, 0.2077, 0.7377], ["Si", 0.9021, 0.0845, 0.6536], ["Si", 0.6638, 0.6744, 0.6448], ["O", 0.2376, 0.1184, 0.7933], ["O", 0.5113, 0.1826, 0.7668], ["O", 0.3464, 0.8358, 0.9178]]}, "definitions": "The barrier for holes is the channel's valence edge less the insulator's, and that for electrons is the insulator's conduction edge less the channel's. By our own rule, the glass's valence edge passes over one filled level for every 20 anions, which in oxides usually puts it 0.2 to 0.7 eV under the highest, and with nitrogen can put it further. Its conduction edge passes over up to as many empty levels that are spread over fewer than ten atoms.", "run_times": ["r²SCAN and HSE06 on the channel's crystal (8 atoms): 8 s on 16 vCPUs (Intel Xeon).", "melt, quench and vibrations of the glass with PET-MAD, 6 runs (105 atoms): 878 to 936 s each on 4 vCPUs (Intel Xeon).", "r²SCAN relaxation of the glass in the DFT code, 6 runs (105 atoms): 92 to 231 s each on 16 vCPUs (AMD EPYC, Intel Xeon).", "levels of the glass in the DFT code, once with HSE06 and twice with dielectric-dependent PBE0, 6 runs (105 atoms): 227 to 608 s each on 16 vCPUs (AMD EPYC, Intel Xeon).", "melt and quench of the insulator on the channel with PET-MAD, 10 runs (285 atoms): 729 to 2,213 s each on 16 vCPUs (AMD EPYC, Intel Xeon).", "r²SCAN relaxation of the stack in the DFT code, 10 runs (381 atoms): 164 to 324 s each on 16 vCPUs (AMD EPYC, Intel Xeon)."]}